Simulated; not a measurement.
{"formula": "BaYb2NiO5", "space_group": "Immm", "property": "band gap", "method": {"name": "HSE06, without phonons or spin–orbit coupling", "program": "dft", "known_error": "In our tests on 44 magnetic insulators of 3d metals, HSE06 missed the measured gap, mostly an edge of absorption, by 0.7 eV on average, and was usually too wide."}, "notes": ["Whether the gap is direct is judged in the zone of the magnetic cell, which is twice as large as the crystal's primitive cell and folds its bands.", "HSE06 can hold up moments and open a false gap in a compound that is really a metal, as many with one d electron or a mixed valence are.", "Excitations within a partly filled d shell can absorb light far below this gap.", "HSE06 with spin–orbit coupling isn't set up here for magnets.", "Spin–orbit coupling, which is left out, splits a partly filled f shell, and may change this gap markedly.", "The remaining notes are on the crystal's structure and ground state.", "A real form can lie above another if it is made at high pressure or temperature. DFT can also misrank two forms, as r²SCAN puts rutile above anatase, and hcp Co above bcc.", "r²SCAN binds trivalent Yb too weakly, by about 0.6 eV for each Yb atom beyond its usual error, and divalent YbCl₂ by 0.4, in our tests against measurement. It also puts Yb's filled 4f levels too high, which narrows the gap of a compound of divalent Yb or closes it.", "The ground state's two gaps alone don't show whether spin–orbit coupling has inverted the bands.", "r²SCAN+U can choose the wrong magnetic order, or give one to a crystal that really has none."], "values": {"band_gap_eV": 3.58, "gap_type": "indirect", "least_direct_gap_eV": 3.62, "band_gap_with_spin_orbit_eV": null, "sizes_of_the_largest_moments_within_atomic_spheres_μB": {"Ni": 1.62, "Yb": 0.98}}, "structure": {"cell": {"a": 3.748, "b": 5.689, "c": 11.19}, "sites": [["Ba", "2a", 0, 0, 0], ["Yb", "4j", 0.5, 0, 0.2968], ["Ni", "2c", 0.5, 0.5, 0], ["O", "2d", 0.5, 0, 0.5], ["O", "8l", 0, 0.2395, 0.3499]], "relaxed_in": "r²SCAN+U (U = 2.4 eV on Ni)", "starting_structure": "a measured one from the Crystallography Open Database"}, "ground_state": {"method": "r²SCAN+U", "program": "dft", "energy_above_hull_meV_per_atom": 19, "band_gap_eV": 0.32, "band_gap_with_spin_orbit_eV": 0.36, "magnetic_order": "antiferromagnetic"}, "notes_on_the_results": {"notes": ["The remaining notes are on the crystal's structure and ground state.", "Another structure of this formula, a measured one (COD 1006038) in space group Pnma, lies 19 meV per atom below the crystal."]}, "run_times": {"this_property": ["HSE06 single point with band energies (18 atoms, 30 k-points, bands at 5 k-points, spin-polarised): 17 min on 16 vCPUs (Intel Xeon)."]}}